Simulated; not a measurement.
{"formula": "Pd8Sn2P", "space_group": "C2/m", "property": "relaxed structure and formation energy", "method": {"name": "r²SCAN", "program": "dft", "known_error": "On alloys and other crystals with few anions or none in our tests, it missed measured formation enthalpies by 0.05 eV per atom and volumes by 1.5% on average. Its competing phases and elements may have used any of our builds. Put on one zero, their energies agreed within 0.13 meV per atom in nine of ten, but about one magnetic run in fifty ended in another state."}, "notes": ["The values with spin–orbit coupling rest on a further run, with no atom moved. All the others leave it out.", "The hull is built from a list of measured and predicted phases of these elements, in the same method. Most of those were relaxed by a learned potential and then loosely by DFT, which in a few left the potential's cell as it was.", "In our tests the cohesive energies of 22 transition metals missed by 0.4 eV per atom on average, and a compound carries its elements' errors in proportion.", "The states at the Fermi level are averaged over about 0.1 eV.", "A label such as Pd1 counts that element's sites, in the structure's order.", "Our list of phases has no other structure of this formula, so none was compared.", "r²SCAN puts grey tin, the reference for Sn, about 0.1 eV per atom too far below white tin, the metal (against the real difference in Mehl et al., arXiv:2010.07168). So a metal's formation energy can be about 0.1 eV too high for each Sn atom, as our fit to measured intermetallics also finds, with a wide scatter. That changes its energy above the hull only where elemental Sn is a competing phase."], "caution": "Some of these results are doubtful; see the notes after them.", "values": {"formation_energy_eV_per_atom": -0.494, "energy_above_hull_meV_per_atom": 39, "cohesive_energy_eV_per_atom": 4.38, "band_gap_eV": 0.0, "states_at_fermi_level_per_eV_per_atom": 0.33, "unenhanced_sommerfeld_coefficient_mJ_per_K2_per_mol_of_atoms": 0.77, "density_g_per_cm3": 10.6, "volume_Å3_per_atom": 15.95, "magnetic_order": "none", "formation_energy_with_spin_orbit_eV_per_atom": -0.489, "band_gap_with_spin_orbit_eV": 0.0, "states_at_fermi_level_with_spin_orbit_per_eV_per_atom": 0.33, "dimensions_of_bonding": 3, "is_polar": false, "nearest_neighbours_Å": {"Pd–P": 2.28, "Pd–Sn": 2.73}, "neighbours": {"Pd1": "1 P at 2.28 Å, 3 Sn (2 at 2.74 and 1 at 3.21 Å) and 7 Pd at 2.81 to 2.89 Å", "Pd2": "1 P at 2.29 Å, 3 Sn (2 at 2.73 and 1 at 2.87 Å) and 7 Pd at 2.81 to 2.89 Å", "Pd3": "4 Sn (1 at 2.73, 2 at 2.82 and 1 at 2.97 Å) and 8 Pd at 2.81 to 3.08 Å", "Pd4": "2 P at 2.62 Å, 8 Pd at 2.73 to 3.08 Å and 2 Sn at 2.78 and 3.00 Å", "Sn": "12 Pd at 2.73 to 3.21 Å [anticuboctahedron]", "P": "8 Pd (2 at 2.28, 2 at 2.29 and 4 at 2.62 Å) [PPd₈ cube]"}, "lowest_mixture_of_other_formulas": [{"formula": "Pd5SnP", "space_group": "P4/mmm", "share_of_atoms": 0.636, "formation_energy_eV_per_atom": -0.552, "structure_is_from": "the Materials Project"}, {"formula": "Pd3Sn", "space_group": "Pm-3m", "share_of_atoms": 0.364, "formation_energy_eV_per_atom": -0.5, "structure_is_from": "the Materials Project"}], "energy_above_that_mixture_meV_per_atom": 39}, "structure": {"cell": {"a": 14.884, "b": 4.461, "c": 5.678, "beta": 111.46}, "sites": [["Pd", "4i", 0.1179, 0, 0.3924], ["Pd", "4i", 0.1366, 0, 0.9032], ["Pd", "4i", 0.3027, 0, 0.7757], ["Pd", "4i", 0.4941, 0, 0.2345], ["Sn", "4i", 0.3207, 0, 0.3135], ["P", "2a", 0, 0, 0]], "relaxed_in": "r²SCAN", "before_relaxation": {"source": "a guess, made by putting other elements into a known structure and scaling its cell", "space_group": "C2/m", "cell": {"a": 15.243, "b": 4.232, "c": 5.732, "beta": 107.44}, "sites": [["Pd", "4i", 0.0929, 0, 0.43], ["Pd", "4i", 0.1566, 0, 0.9642], ["Pd", "4i", 0.2918, 0, 0.6957], ["Pd", "4i", 0.4746, 0, 0.2171], ["Sn", "4i", 0.3195, 0, 0.2928], ["P", "2a", 0, 0, 0]]}}, "notes_on_the_results": {"notes": ["DFT reaches this structure both by itself and after a learned potential has taken the relaxation's first steps. No distortion of lower symmetry was looked for, except any that an order of spins or orbitals brings, so the crystal may be unstable against one.", "The crystal's relaxation moved far from the starting structure.", "The formation energy is relative to fcc Pd (ferromagnetic in r²SCAN, unlike the real metal; the moments lower that metal by about 10 meV per Pd atom), grey Sn and black P (measured enthalpies usually start from red P or else from white P, which lies higher).", "No lower state came from starting with parallel spins."]}, "run_times": {"relaxation_and_ground_state": ["The learned potential PET-MAD, first guess at the structure, which DFT may not use (11 atoms): 14 s on 4 vCPUs (AMD EPYC).", "r²SCAN single point, 3 runs (11 atoms): from 14 s (48 k-points, spin-polarised) to 43 s (200 k-points, light settings) on 4 vCPUs, summing to 77 s.", "r²SCAN single point, 3 runs (11 atoms): from 8 s (200 k-points, spin-polarised, light settings) to 10 s (540 k-points) on 16 vCPUs (AMD EPYC), summing to 27 s.", "r²SCAN relaxation, 3 runs (11 atoms): from 6 s (80 k-points, 4 steps) to 14 s (243 k-points, 6 steps) on 16 vCPUs (AMD EPYC), summing to 30 s.", "r²SCAN single point with band energies (11 atoms, 243 k-points, bands at 372 k-points): 20 s on 16 vCPUs (Intel Xeon).", "r²SCAN single point with density of states (11 atoms, 135 k-points, 1,080-point k-mesh for the density of states): 12 s on 16 vCPUs (AMD EPYC).", "r²SCAN+SOC single point with density of states (11 atoms, 135 k-points, 1,080-point k-mesh for the density of states): 45 s on 16 vCPUs (AMD EPYC).", "Together these used 42 vCPU-minutes."]}}